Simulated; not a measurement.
{"fragment": "MoOCl3", "formula": "MoOCl3", "face": "Mo₃Si(110)", "about": "Part of a network of reactions for the thermal atomic layer deposition of Mo3Si on itself. The slab was cut from the crystal at rev-vdW-DF2's lattice (a = 4.891 Å), and is 6.7 Å thick, with its lowest 44% of atoms held and Si outermost. In rev-vdW-DF2 it had the lowest surface energy of 15 endings of 5 low-index faces that aren't polar, each in its smallest cell, at chemical potentials midway between those of the film's equilibria with its two neighbouring solids. In rev-vdW-DF2's tests of this slab with Cl, CO and an adatom, a finer k-mesh than the energies' moved an energy of adsorption by up to 0.008 eV (0.5%), a wider cell (where the site was the same) by 0.005 eV (0.3%), and more held layers by 0.05 eV (3.1%), where the percentages are of those energies' mean size.", "method": "Plane-wave PAW DFT. rev-vdW-DF2 made the structures and vibrations, from starts that learned potentials proposed, and r²SCAN+rVV10, optB88-vdW and RPBE are single points on those structures. optB88-vdW is close kin to rev-vdW-DF2, so their agreement shows little, and RPBE has no dispersion, so it binds large fragments too weakly. A star marks what is adsorbed. Each fragment is alone in its cell on a clean face, where a film that grows is crowded and rough. Energies are electronic, with no zero-point energy unless they say so. The slab is Mo48Si24, with its lowest 32 atoms held, in a cell of 1.35 nm² by 25 Å, with a dipole correction. Its k-mesh is 2×2 shifted for structures and 3×3 shifted for energies, which are extrapolated from a Gaussian smearing of 0.2 eV. Each energy had a search for lower electronic states. rev-vdW-DF2's also tested for a magnet, and the other methods have spin only where it found one. Free molecules and solids were relaxed in rev-vdW-DF2 too, in cells and meshes of their own, and each method has one cutoff for them and the slab. Atoms count as bonded within 1.22 times the sum of their covalent radii plus 0.1 Å, and hollows of different stacking aren't told apart. Wavenumbers are with the slab held still, so by the reduced mass the stretch of a bond to one of its atoms is too low, by up to about half where that atom is much the lighter.", "search": "The learned potential PET-MAD relaxed 112 starts, which were made by bringing the free molecule down onto the face, and as that could put its centre on the slab, 72 more that were docked. It then tried 96 changes to the lowest. Another learned potential relaxed 144 more starts. DFT relaxed 5 of the proposed structures.", "known_errors": ["Against 9 binding energies of H, O and small molecules on Ru, Rh and Ir, derived from measurements, the mean absolute error was 0.33 eV (29% of the mean size) in rev-vdW-DF2, 0.49 (43%) in r²SCAN+rVV10, 0.33 (29%) in optB88-vdW and 0.29 (25%) in RPBE. In rev-vdW-DF2, all of them were too strong. RPBE's error is mostly that of NH₃ and two alkanes, which it binds too weakly or not at all. In rev-vdW-DF2, 7 differences between them of over 0.2 eV (0.61 on average) were 25% off, and 100% had the right sign. So rev-vdW-DF2 missed our pass mark (0.2 eV and 25%, with differences under 50% off and 85% right in sign). Trends between faces are barely tested. No measured case had a halogen, a precursor or a large ligand, or was on Mo or a compound.", "In all 26 whole reactions that were checked against tabulated enthalpies (of metal halides, carbonyls and RuO₄), all four methods put the way from the gaseous precursor to the film too far uphill, by a mean 1.6 to 1.9 eV a molecule (47% to 57% of the mean size). Their spread doesn't show this error, and how it's shared among the steps is unknown.", "A random 75 early fragments were searched again, about three times as hard and from another seed. In rev-vdW-DF2 that found a state over 0.1 eV lower (3% of a mean formation energy) in 6 of them, by at most 0.8 eV. The larger ones among them had had about 50 to 65 starts on PET-MAD, where later ones have 112."], "first_starts_that_became_something_else_on_PET-MAD": {"MoOCl2* + Cl*": 8}, "adsorption_energy_eV": {"reaction": "MoOCl3(g) → MoOCl3*", "unpaired_electrons_in_the_gas": 1, "rev-vdW-DF2": -3.24, "r²SCAN+rVV10": -3.25, "optB88-vdW": -3.18, "RPBE": -1.2, "range": "2.05 eV, 75% of their mean size (0.07 eV without RPBE)", "signs": "agree"}, "formation_energy_eV": {"reaction": "Mo(solid) + 3 HCl(g) + H2O(g) → MoOCl3* + 2.5 H2(g)", "rev-vdW-DF2": -3.66, "r²SCAN+rVV10": -3.72, "optB88-vdW": -3.93, "RPBE": -1.84, "range": "2.09 eV, 64% of their mean size (0.27 eV without RPBE)", "signs": "agree"}, "desorption": {"about": "Whole, by detailed balance with an ideal gas, assuming that every collision sticks with no barrier, on 15 sites a nm². It may react sooner. The adsorbate's atoms vibrate harmonically on a rigid slab, with imaginary modes and those under 50 cm⁻¹ raised to that, which understates the entropy of what is loosely bound.", "°C": [200, 300, 400], "rev-vdW-DF2_zero_point_change_on_adsorbing_eV": 0.03, "free_energy_of_adsorption_at_10_Pa_eV": {"rev-vdW-DF2": [-1.65, -1.33, -1.01], "r²SCAN+rVV10": [-1.66, -1.33, -1.02], "optB88-vdW": [-1.59, -1.27, -0.95], "RPBE": [0.4, 0.72, 1.03]}, "log10_rate_constant_per_s": {"rev-vdW-DF2": [-13.8, -8.0, -3.9], "r²SCAN+rVV10": [-13.9, -8.0, -4.0], "optB88-vdW": [-13.2, -7.4, -3.4], "RPBE": [8.0, 10.0, 11.4], "range": [21.9, 18.0, 15.4], "range_without_RPBE": [0.7, 0.6, 0.6]}}, "in_rev-vdW-DF2": {"bonded": "Mo to 4 Mo and 2 Si; Cl to 1 Mo (×2); Cl to 1 Si; O to 2 Mo and 1 Si", "bonds_to_the_slab_Å": {"Mo1–Si(s)": [2.48, 2.54], "Mo1–Mo(s)": [2.63, 2.76, 3.12, 3.29], "Cl2–Mo(s)": [2.62], "Cl3–Mo(s)": [2.59], "Cl4–Si(s)": [2.39], "O5–Si(s)": [1.74], "O5–Mo(s)": [2.15, 2.16]}, "own_bonds_Å": {"Mo1–Cl2": 2.53, "Mo1–Cl3": 2.45, "Mo1–Cl4": 2.57, "Mo1–O5": 2.16}, "bader_charge_e": -2.11, "bader_charges_e": {"Mo1": 0.92, "Cl2": -0.54, "Cl3": -0.55, "Cl4": -0.58, "O5": -1.35}, "work_function_eV": {"clean": 4.7, "with_it": 5.23}, "d_band_centre_of_the_bonded_atoms_when_clean_eV": -0.34, "largest_move_of_a_slab_atom_Å": 0.29, "wavenumbers_cm-1": "81 98 109 120 127 152 175 180 191 253 271 279 388 407 574", "poses_and_their_eV_above_it_on_the_structures_mesh": [["Mo to 4 Mo and 2 Si; Cl to 1 Mo (×2); Cl to 1 Si; O to 2 Mo and 1 Si", 0.0], ["Mo to 3 Mo and 2 Si; Cl to 1 Mo (×2); Cl to 1 Si; O to 1 Mo and 1 Si", 0.13], ["Mo to 3 Mo and 1 Si; Cl to 1 Mo (×2); O to 1 Mo and 1 Si", 0.14], ["Mo to 2 Mo and 2 Si; Cl to 1 Mo (×2); O to 1 Si", 0.22], ["Mo to 2 Mo and 1 Si; Cl to 1 Mo (×2); O to 1 Mo", 0.26]], "structure_Å": "Mo1 0.00 0.00 0.97; Cl2 1.55 1.56 2.22; Cl3 -2.26 -0.10 1.92; Cl4 0.34 -2.13 2.37; O5 2.05 -0.49 0.48; Mo(s) 1.50 -1.28 -1.45; Mo(s) -0.50 0.17 -1.61; Mo(s) 1.89 1.49 -0.38; Mo(s) -2.78 -1.08 -0.42; Si(s) -0.54 2.32 0.08; Si(s) -0.52 -2.28 0.15; Si(s) 3.74 -0.52 0.10"}, "run_times": ["a search for a fragment's poses with the learned potential PET-MAD (77 atoms): 956 s on 16 vCPUs (AMD EPYC).", "relaxations with a learned potential, and not DFT (77 atoms): 22 s on one shared H100.", "rev-vdW-DF2 relaxation of a slab, 6 runs (72 to 77 atoms): 31 to 446 s each on 16 vCPUs (AMD EPYC).", "rev-vdW-DF2 single point on a slab, with a search for lower electronic states, 3 runs (72 to 77 atoms): 15 to 341 s each on 16 vCPUs (AMD EPYC).", "r²SCAN+rVV10 single point on a slab, with a search for lower electronic states, 2 runs (72 to 77 atoms): 108 to 246 s each on 16 vCPUs (AMD EPYC).", "optB88-vdW single point on a slab, with a search for lower electronic states, 2 runs (72 to 77 atoms): 43 to 58 s each on 16 vCPUs (AMD EPYC).", "RPBE single point on a slab, with a search for lower electronic states, 2 runs (72 to 77 atoms): 35 to 55 s each on 16 vCPUs (AMD EPYC).", "rev-vdW-DF2 force constants of an adsorbate by finite differences in the DFT code (77 atoms): 621 s on 16 vCPUs (AMD EPYC)."]}